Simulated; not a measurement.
{"formula": "CoInZrS3", "space_group": "Cmcm", "property": "effective masses", "method": {"name": "r²SCAN without spin–orbit coupling or phonons, as the bare bands' conductivity masses, averaged over each edge's carriers at 300 K", "program": "The DFT code and BoltzTraP2 26.3.1", "known_error": "We have no test on magnets, whose masses depend strongly on the functional."}, "notes": ["A carrier's mass is the harmonic mean over directions.", "The distance to the next band is the least at one k-point, among the states within 0.1 eV of the edge.", "Spin–orbit coupling on its heavy atoms can change the masses markedly.", "The moments are held in their order, which a real crystal may have lost at 300 K. Another order, even of nearly the same energy, can halve or double a heavy mass.", "The remaining notes are on the crystal's structure and ground state.", "r²SCAN's large moments can open a gap in a chalcogenide or pnictide of Fe, Co or Ni that is really a metal, as FeSe is, though a real gap may also be over twice as wide.", "r²SCAN can choose the wrong magnetic order, or give one to a crystal that really has none.", "r²SCAN puts the magnetic metals Cr, Fe and Co too low in energy beside many of their compounds, so this crystal's energy above the hull may be too high."], "caution": "Some of these results are doubtful; see the notes after them.", "structure": {"cell": {"a": 3.66, "b": 14.034, "c": 9.805}, "sites": [["Co", "4c", 0, 0.4535, 0.25], ["In", "4c", 0, 0.7319, 0.25], ["Zr", "4a", 0, 0, 0], ["S", "4c", 0, 0.0576, 0.25], ["S", "8f", 0, 0.3741, 0.0498]], "relaxed_in": "r²SCAN", "starting_structure": "a calculated one from the Open Quantum Materials Database"}, "values": {"electron_mass_mₑ": 0.88, "electron_masses_by_direction_mₑ": {"along a": 0.35, "along c": 3.3, "along b": 3.7}, "electron_density_of_states_mass_mₑ": 1.7, "effective_density_of_conduction_states_at_300_K_per_cm3": 5.7e+19, "distance_to_the_next_conduction_band_of_its_spin_eV": 0.04, "hole_mass_mₑ": 0.69, "hole_masses_by_direction_mₑ": {"along c": 0.31, "along a": 1.2, "along b": 4.1}, "hole_density_of_states_mass_mₑ": 1.0, "effective_density_of_valence_states_at_300_K_per_cm3": 2.6e+19, "distance_to_the_next_valence_band_of_its_spin_eV": 0.12}, "ground_state": {"method": "r²SCAN", "program": "dft", "energy_above_hull_meV_per_atom": 50, "magnetic_order": "antiferromagnetic"}, "notes_on_the_results": {"notes": ["The gap of these bands, 0.55 eV, is well under HSE06's, 1.11, but HSE06 can overstate the gaps of such compounds, so either may be the nearer.", "The real crystal may be a metal, without these band edges.", "The magnetic cell is twice as large as the crystal's primitive cell. That folds the bands, so the next band can be the same one, brought from another wavevector."]}, "run_times": {"this_property": ["r²SCAN single point with band energies, 7 runs (24 atoms, 90 k-points, spin-polarised): from 35 s (bands at 1 k-point) to 2.3 min (bands at 320 k-points) on 16 vCPUs (AMD EPYC), summing to 11 min.", "BoltzTraP2, band interpolation and Boltzmann transport (24 atoms, 14 bands, 797 irreducible k-points): 39 s on 4 vCPUs (AMD EPYC).", "Together these used 2.9 vCPU-hours."]}}